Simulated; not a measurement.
{"formula": "Ti3GeO8", "space_group": "C222", "property": "point defect", "of": {"defect": "Al on Ge's site"}, "method": {"name": "r²SCAN supercell at one k-point, searched from several starting structures in PBEsol, relaxed in VASP, given its energies by single points in our DFT code, corrected for its size, and set against HSE06's band edges", "program": "VASP 6.6.1 for the supercells' structures, with our DFT code for their energies, our DFT code for the band edges and the permittivity, and pydefect 0.10.1 for the correction", "known_error": "Twenty-four acceptors' levels were 0.26 eV from measured ones on average, and mostly too deep; formation energies were 0.5 eV off for Schottky and Frenkel pairs, nearly all in halides, and a like calculation of neutral oxygen vacancies was 0.8 eV off. All those tests but the oxygen vacancies' had VASP's energies for the supercells, and not our DFT code's. The cells weren't relaxed again in our DFT code, which would usually change the energies only slightly."}, "notes": ["Charges from +3 to −1 were calculated, in a supercell of 72 atoms whose images lie 9.6 Å apart. There, at one mean-value k-point, away from Γ, VASP relaxed 14 defect structures with PBEsol, and then, with r²SCAN, the best at each charge that the defect held. A relaxation stops, often at its first step in the second functional, once it is predicted to gain under 4 meV more in the first or 8 meV in the second, and that gain is counted. One that runs out of steps may have up to 50 meV left. The size correction (after Kumagai and Oba) uses a static permittivity of 21 to 34 by axis.", "Its structure at a charge of +1 isn't described here, and may differ by bonds that are broken or made. Only the nearest neighbours are listed, so longer bonds may be left out. In such a compound of Ti, HSE06's gap may be too wide as well as too narrow, and the levels' depths err with it. The edges' error also passes into the formation energies of charged states, and of those with a shallow or localised carrier.", "The remaining notes are on the crystal's structure and ground state.", "The gap in r²SCAN is typically 20 to 30% too narrow, by our tests."], "caution": "Some of these results are doubtful; see the notes after them.", "structure": {"cell": {"a": 5.296, "b": 9.565, "c": 5.297}, "sites": [["Ti", "2a", 0, 0, 0], ["Ti", "4k", 0.25, 0.25, 0.7498], ["Ge", "2c", 0.5, 0, 0.5], ["O", "4g", 0, 0.2047, 0], ["O", "4h", 0, 0.301, 0.5], ["O", "8l", 0.2472, 0.4593, 0.7456]], "relaxed_in": "r²SCAN", "starting_structure": "a calculated one from the Alexandria database"}, "values": {"host_band_gap_eV": 3.96, "stable_charges": null, "transition_levels": [{"charges": "+2/+1", "above_valence_band_eV": null, "below_conduction_band_eV": null}, {"charges": "+1/-1", "above_valence_band_eV": null, "below_conduction_band_eV": null}], "formation_energy_with_fermi_level_at_valence_band_top_eV": {"+2": null, "+1": null, "-1": 2.5}, "formation_energy_with_fermi_level_in_mid_gap_eV": 0.52, "growth_for_these_energies": {"favours_the_defect": "most", "chemical_potentials_from_elements_at_0_K_eV": {"Al": -6.67, "Ge": -3.25}, "in_equilibrium_with": ["the phases into which the crystal would decompose, in its place", "O₂ gas at 1000 K and 1 bar", "solid GeO₂ from the Materials Project", "solid Al₂GeO₅ (structure by analogy)"]}, "unpaired_electrons": {"+2": null, "+1": 0, "-1": 0}}, "ground_state": {"method": "r²SCAN", "program": "our DFT code", "energy_above_hull_meV_per_atom": 30, "magnetic_order": "none"}, "notes_on_the_results": {"notes": ["Aligned by the mean electrostatic potential, HSE06's valence-band top lies 0.69 eV below r²SCAN's, and its conduction-band bottom 0.50 eV above r²SCAN's, whose gap is 2.77 eV with the supercell's settings. Unless it is said below, a deep level stays put while those edges move, so its depth changes by that edge's shift.", "The formation energies and levels are from single points in our DFT code with r²SCAN, at the same k-point, on the structures that VASP relaxed: the perfect cell's and the defect's at charges of +3, +2, +1, 0 and −1, and also as the trapped hole distorts it. The elements' energies are our DFT code's too, as the chemical potentials are. The structures, the spins, the orbitals that decide which states count and the relaxation that follows a capture are VASP's. So are r²SCAN's own gap and band edges above.", "At a charge of −1, it has 6 O at 1.88 to 1.92 Å, where Ge had 6 O at 1.89 Å. At a charge of +2, with one unpaired electron and 83% of the atoms' spin on two O, it has 5 O at 1.75 to 1.90 Å, where Ge had 6 O at 1.89 Å (of which 1 O is now 2.69 Å away), and lies 0.5 Å off the site, and one O atom has moved 1.3 Å off its site, and two O have formed a bond of 1.35 Å.", "These energies put the crystal 30 meV per atom above its competing phases of other formulas, which is within the functional's error, so it is taken as level with them, which narrows the chemical potentials' range or fixes them.", "The following capture's numbers are only for information, and aren't settled, since one of its two states is never stable. At a charge of 0 the defect can capture an electron from the conduction-band bottom, which frees 3.24 eV. The atoms then move, by 1.7 amu^½ Å in mass-weighted distance, and give 1.11 eV to phonons, so the emission peaks at 2.13 eV. Of that relaxation, 0.30 eV is the correction for the cell's size, mostly for the ions' polarisation beyond it. The motion and its forces are only those within the cell. By the forces that set off that motion, the phonons' mean energy is 62 meV, and so the Huang–Rhys factor is 18. That makes the band 0.62 eV wide at half its height in the cold, and 0.68 eV at 300 K. The two states' parabolas cross 1.0 eV up, which is the classical barrier to capture without light. Any error in HSE06's gap passes into these energies. This capture is at the level (0/−1), 0.73 eV above the valence-band top and 3.24 eV below the conduction-band bottom. That isn't among the levels above, since the state at a charge of 0 misses being stable by 0.23 eV where it comes nearest. In that state the hole traps itself. 66% of its orbital is on one O, with 6% on another O nearby. The first O's bond to Al, of 1.88 Å, lengthens by 0.01 Å, and its 2 bonds to Ti, of 1.90 to 1.98 Å, lengthen by between 0.13 and 0.25 Å.", "The closed shell at a charge of +1 came out unstable beside a stable open one, from whose structure it wasn't started. So a lower form or spin of it may have been missed, and its energy and levels aren't settled.", "These numbers aren't settled, and are only for information. With the Fermi level at the valence-band top, the formation energy came out at 0.98 eV at a charge of +1.", "With the Fermi level at the valence-band top, the formation energy is 1.78 eV at a charge of 0. By these runs that charge is never stable.", "O₂ is taken as no richer than at 1000 K and 1 bar, and all else is at 0 K. With the Fermi level near enough to the valence-band top, or less than 1.46 eV below the conduction-band bottom, its energy is below zero, so it would form until it had pushed the Fermi level back.", "With two or more holes, this defect may have a lower structure than the search found, since two O atoms can then bond, and not every pair was tried. So the values that this is likeliest to change aren't given, and the others are for the structures that were found."]}, "run_times": {"this_property": ["Our DFT code, r²SCAN single point, 8 runs: from 13 s (12 atoms, 72 k-points) to 92 s (72 atoms, 1 k-point, spin-polarised, charged cell) on 4 vCPUs (Intel Xeon), summing to 5.5 min.", "Our DFT code, HSE06 single point with band energies (12 atoms, 90 k-points, bands at 4 k-points): 68 s on 16 vCPUs (AMD EPYC).", "Our DFT code, r²SCAN single point with band energies, 2 runs (12 atoms, 162 k-points): 10 s (bands at 4 k-points) and 33 s (bands at 16 k-points) on 4 vCPUs.", "Our DFT code, r²SCAN DFPT Γ-point phonons, permittivity and Born charges with their ground state (12 atoms, 5×5×5 k-mesh, further k-points of its own for the field's response): 3.0 min on 4 vCPUs (Intel Xeon Platinum 8488C).", "pydefect, finite-size charge corrections, 23 runs: 2 to 4 s each on 4 vCPUs, summing to 59 s.", "Its runs, timed or not, include those on the perfect crystal, and any on an element, but not those behind its hull of competing phases."]}}